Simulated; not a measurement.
{"material": "Na(110) on BeAl₂O₄(100) (olivine structure)", "family": "metal films on oxides and halides", "design": {"metal": "Na(110)", "substrate": "BeAl2O4(100)"}, "interface": "Na(110) on BeAl₂O₄(100) (olivine structure)", "metal_structure": "bcc", "model": "A clean film on a clean face, at 0 K. It is strained to a common cell with at least six of its atoms to a layer, and never to a smaller one or a multiple of that, even where the two lattices match, so it usually meets the face at many different sites. The work of adhesion is the work to part them, or twice the metal's surface energy if that is less. The contact angle follows from it by the Young–Dupré equation.", "method": "r²SCAN+rVV10 with PAW at 450 eV, in the DFT code. The learned potential PET-MAD searched for the face's reconstruction and the film's placing, and DFT relaxed the lowest that it found, with the ceramic's lower half held and the film's outer layers rigid. There is no dipole correction. Each material's crystal and surface energy, and an insulator's band edges, were calculated once beforehand, and aren't among this design's timed runs.", "check_against_measurements": {"summary": "The work of adhesion was compared with published wetting, mostly read at second hand (Harding 1970, Ogino 1973, Li 1992, Gladkikh 2015, and others). Nearly all is of liquid drops, whose works were divided by 0.78, the median ratio of the liquids' measured tensions to the calculated surface energies. On 46 pairs, changes were 0.73 J/m² off, against 0.84 for predicting none, but changes of substrate alone were no better than predicting none, and Fe, Co and Ni on silica came out about 1 J/m² too low. So the least change is supported only for a change of metal. A single contact angle, fitted to all pairs, does better, at 0.60. Pairs that reacted in the laboratory were left out, though some are allowed here, such as Ti on MgO. The angle was not scored, and the height and the barrier are unchecked. Three pairs that were found later, on Y₂O₃ and BaTiO₃, were missed by 0.4 to 0.6 J/m², and leave those figures nearly as they are. Only 16 of the listed crystals were compared, so the rest are unchecked, as are films of Sb, Bi and compounds.", "properties": {"work of adhesion": {"bar": "missed, with an error in a change of 0.73 J/m² where at most 0.45 was allowed, and 73% of signs right where 80% were needed", "least_change_taken_as_resolved": "0.8 J/m²"}}, "failed": {"a work of adhesion's change between two substrates": "an error in a change of 0.68 J/m², against a bar of 0.45 and 0.60 for predicting no change"}}, "caution": "Some of these results are doubtful; see the notes after them.", "work_of_adhesion_J_per_m2": 0.53, "work_to_part_J_per_m2": 1.35, "work_to_part_before_sides_relax_J_per_m2": 2.18, "work_to_part_by_PET_MAD_J_per_m2": 1.14, "given_back_as_sides_relax_J_per_m2": {"film": 0.26, "ceramic": 0.57}, "contact_angle_degrees": 0, "metal_surface_energy_J_per_m2": 0.26, "ceramic_surface_energy_mean_of_both_faces_J_per_m2": 2.44, "first_layer_above_highest_ceramic_atom_angstrom": 1.43, "first_layer_to_nearest_ceramic_atom": {"Na–Al": {"least_angstrom": 2.83, "mean_angstrom": 3.05, "film_atoms": 6, "film_atoms_near_the_least": 6, "near_means_within_angstrom": 0.35}, "Na–O": {"least_angstrom": 2.16, "mean_angstrom": 2.49, "film_atoms": 6, "film_atoms_near_the_least": 4, "near_means_within_angstrom": 0.35}, "Na–Be": {"least_angstrom": 2.44, "mean_angstrom": 3.28, "film_atoms": 6, "film_atoms_near_the_least": 3, "near_means_within_angstrom": 0.35}}, "in_the_top_angstrom_of_a_cell_of_the_bare_face": "4 O, 1 Al and 1 Be", "area_angstrom2": 72.4, "film_principal_strains": [0.0199, -0.0559], "angle_as_laid_between_film_shortest_in_plane_bond_and_face_shortest_repeat_degrees": 31.7, "k_mesh": [4, 3, 1], "electron_barrier_with_HSE06_edges_eV": 4.46, "ceramic_HSE06_gap_on_its_mesh_eV": 8.39, "barrier_range_over_the_middle_atoms_eV": 0.66, "barrier_definition": "The bulk's HSE06 conduction edge, lined up on the electrostatic potential at the slab's middle atoms, less the slab's r²SCAN+rVV10 Fermi level. The range is the span of those atoms' line-ups. That span is between single sites of a thin, relaxed slab, and isn't the mean's error. In 173 test designs the innermost atoms alone moved the mean by at most about 0.25 eV.", "bulk_HSE06_and_r2SCAN_edges_seconds_on_16_CPUs": 66, "crystals": ["BeAl₂O₄ is indexed in Pnma, with a = 9.386 Å, b = 5.464 Å, c = 4.415 Å, as DFT relaxed it. It started from the Crystallography Open Database's entry 9005861, which PET-MAD relaxed first."], "structure_relaxed_by_PET_MAD": {"cell_angstrom": [[-5.464, 4.415, 0.0], [-5.464, -8.831, 0.0], [0.0, 0.0, 29.877]], "elements": ["Al", "Al", "Al", "O", "O", "O", "O", "O", "O", "Be", "Be", "Be", "O", "O", "O", "O", "O", "O", "Al", "Al", "Al", "Al", "Al", "Al", "O", "O", "O", "O", "O", "O", "Be", "Be", "Be", "O", "O", "O", "O", "O", "O", "Al", "Al", "Al", "Al", "Al", "Al", "O", "O", "O", "O", "O", "O", "Be", "Be", "Be", "O", "O", "O", "O", "O", "O", "Al", "Al", "Al", "Al", "Al", "Al", "O", "O", "O", "O", "O", "O", "Be", "Be", "Be", "O", "O", "O", "O", "O", "O", "Al", "Al", "Al", "Na", "Na", "Na", "Na", "Na", "Na", "Na", "Na", "Na", "Na", "Na", "Na", "Na", "Na", "Na", "Na", "Na", "Na", "Na", "Na", "Na", "Na", "Na", "Na"], "positions_angstrom": [[-4.1, -4.686, 5.519], [-9.564, -4.686, 5.519], [-4.1, -0.27, 5.519], [-5.548, -1.085, 5.5], [-5.548, -5.501, 5.5], [-5.548, 3.33, 5.5], [-8.115, -1.085, 5.5], [-8.115, -5.5, 5.5], [-2.651, -1.085, 5.5], [-6.831, -0.331, 6.069], [-6.831, -4.747, 6.069], [-1.367, -0.331, 6.069], [-6.831, -3.246, 6.333], [-6.831, -7.661, 6.333], [-6.831, 1.17, 6.333], [-9.563, -3.266, 6.449], [-4.099, 1.15, 6.449], [-4.099, -3.266, 6.449], [-5.534, -2.237, 7.04], [-5.534, -6.652, 7.04], [-5.534, 2.179, 7.04], [-8.128, -2.237, 7.04], [-8.128, -6.652, 7.04], [-2.664, -2.237, 7.04], [-6.831, -1.093, 7.7], [-6.831, -5.509, 7.7], [-1.367, -1.093, 7.7], [-4.099, -5.653, 7.851], [-4.099, 3.178, 7.851], [-4.099, -1.238, 7.851], [-9.563, -4.114, 8.078], [-4.099, 0.302, 8.078], [-4.099, -4.114, 8.078], [-5.369, -7.742, 8.639], [-5.369, 1.089, 8.639], [-5.369, -3.327, 8.639], [-8.293, -3.327, 8.64], [-2.829, 1.089, 8.64], [-2.829, -3.327, 8.64], [-6.83, -4.392, 9.202], [-1.366, 0.024, 9.202], [-6.83, 0.024, 9.202], [-4.099, -6.59, 9.636], [-4.097, 2.248, 9.629], [-4.098, -2.175, 9.635], [-5.556, -1.126, 10.221], [-5.548, -5.539, 10.225], [-5.549, 3.291, 10.233], [-8.115, -1.126, 10.231], [-8.111, -5.538, 10.221], [-2.643, -1.128, 10.228], [-6.834, -1.911, 10.842], [-6.83, -6.324, 10.832], [-1.364, -1.911, 10.848], [-6.834, -3.462, 10.947], [-1.365, 0.951, 10.952], [-6.827, 0.948, 10.93], [-9.565, -3.271, 11.161], [-4.089, 1.135, 11.141], [-4.109, -3.276, 11.148], [-5.434, -4.41, 11.791], [-10.895, -4.423, 11.81], [-5.44, 0.001, 11.77], [-8.231, -4.414, 11.796], [-2.756, -0.01, 11.79], [-2.763, -4.411, 11.786], [-6.83, -1.077, 12.411], [-6.83, -5.489, 12.382], [-1.366, -1.081, 12.415], [-4.1, -5.383, 12.597], [-9.554, -5.407, 12.57], [-4.106, -0.972, 12.548], [-9.564, -2.508, 12.636], [-4.099, 1.887, 12.597], [-4.097, -2.501, 12.642], [-5.41, -7.655, 13.33], [-5.403, 1.203, 13.312], [-5.411, -3.213, 13.341], [-8.258, -3.229, 13.339], [-2.797, 1.185, 13.356], [-2.774, -3.206, 13.269], [-6.842, -2.29, 13.701], [-6.821, -6.692, 13.652], [-6.835, 2.115, 13.715], [-12.431, -4.234, 15.797], [-14.995, -1.514, 14.875], [-14.852, -8.724, 14.734], [-15.302, -4.724, 14.665], [-15.068, -11.743, 15.235], [-17.734, -8.958, 15.982], [-13.838, -3.453, 18.562], [-9.636, -4.475, 18.55], [-15.077, -6.71, 18.325], [-11.821, -7.169, 17.293], [-16.418, -9.942, 18.623], [-12.865, -10.378, 17.598], [-12.378, -5.594, 21.401], [-14.199, -1.915, 21.401], [-14.199, -8.538, 21.401], [-16.02, -4.858, 21.401], [-16.02, -11.482, 21.401], [-17.841, -7.802, 21.401], [-13.288, -3.754, 24.377], [-9.646, -4.49, 24.377], [-15.11, -6.698, 24.377], [-11.467, -7.434, 24.377], [-16.931, -9.642, 24.377], [-13.288, -10.378, 24.377]]}, "structure_relaxed_by_DFT": {"cell_angstrom": [[-5.464, 4.415, 0.0], [-5.464, -8.831, 0.0], [0.0, 0.0, 29.877]], "elements": ["Al", "Al", "Al", "O", "O", "O", "O", "O", "O", "Be", "Be", "Be", "O", "O", "O", "O", "O", "O", "Al", "Al", "Al", "Al", "Al", "Al", "O", "O", "O", "O", "O", "O", "Be", "Be", "Be", "O", "O", "O", "O", "O", "O", "Al", "Al", "Al", "Al", "Al", "Al", "O", "O", "O", "O", "O", "O", "Be", "Be", "Be", "O", "O", "O", "O", "O", "O", "Al", "Al", "Al", "Al", "Al", "Al", "O", "O", "O", "O", "O", "O", "Be", "Be", "Be", "O", "O", "O", "O", "O", "O", "Al", "Al", "Al", "Na", "Na", "Na", "Na", "Na", "Na", "Na", "Na", "Na", "Na", "Na", "Na", "Na", "Na", "Na", "Na", "Na", "Na", "Na", "Na", "Na", "Na", "Na", "Na"], "positions_angstrom": [[-4.1, -4.686, 5.519], [-9.564, -4.686, 5.519], [-4.1, -0.27, 5.519], [-5.548, -1.085, 5.5], [-5.548, -5.501, 5.5], [-5.548, 3.33, 5.5], [-8.115, -1.085, 5.5], [-8.115, -5.5, 5.5], [-2.651, -1.085, 5.5], [-6.831, -0.331, 6.069], [-6.831, -4.747, 6.069], [-1.367, -0.331, 6.069], [-6.831, -3.246, 6.333], [-6.831, -7.661, 6.333], [-6.831, 1.17, 6.333], [-9.563, -3.266, 6.449], [-4.099, 1.15, 6.449], [-4.099, -3.266, 6.449], [-5.534, -2.237, 7.04], [-5.534, -6.652, 7.04], [-5.534, 2.179, 7.04], [-8.128, -2.237, 7.04], [-8.128, -6.652, 7.04], [-2.664, -2.237, 7.04], [-6.831, -1.093, 7.7], [-6.831, -5.509, 7.7], [-1.367, -1.093, 7.7], [-4.099, -5.653, 7.851], [-4.099, 3.178, 7.851], [-4.099, -1.238, 7.851], [-9.563, -4.114, 8.078], [-4.099, 0.302, 8.078], [-4.099, -4.114, 8.078], [-5.369, -7.742, 8.639], [-5.369, 1.089, 8.639], [-5.369, -3.327, 8.639], [-8.293, -3.327, 8.64], [-2.829, 1.089, 8.64], [-2.829, -3.327, 8.64], [-6.83, -4.392, 9.202], [-1.366, 0.024, 9.202], [-6.83, 0.024, 9.202], [-4.1, -6.592, 9.64], [-4.096, 2.246, 9.634], [-4.098, -2.176, 9.638], [-5.554, -1.125, 10.213], [-5.548, -5.538, 10.216], [-5.546, 3.292, 10.226], [-8.113, -1.125, 10.222], [-8.111, -5.536, 10.213], [-2.642, -1.126, 10.222], [-6.832, -1.909, 10.842], [-6.83, -6.324, 10.831], [-1.363, -1.909, 10.848], [-6.835, -3.461, 10.934], [-1.365, 0.951, 10.944], [-6.825, 0.949, 10.914], [-9.565, -3.275, 11.16], [-4.082, 1.134, 11.142], [-4.11, -3.277, 11.143], [-5.436, -4.407, 11.788], [-10.897, -4.425, 11.811], [-5.438, 0.003, 11.765], [-8.229, -4.413, 11.795], [-2.751, -0.011, 11.798], [-2.761, -4.408, 11.778], [-6.828, -1.079, 12.391], [-6.83, -5.494, 12.363], [-1.363, -1.09, 12.402], [-4.099, -5.387, 12.578], [-9.552, -5.41, 12.566], [-4.105, -0.974, 12.544], [-9.564, -2.51, 12.637], [-4.094, 1.883, 12.598], [-4.097, -2.507, 12.645], [-5.415, -7.654, 13.324], [-5.402, 1.197, 13.293], [-5.416, -3.221, 13.329], [-8.257, -3.232, 13.329], [-2.788, 1.185, 13.364], [-2.769, -3.213, 13.247], [-6.843, -2.276, 13.7], [-6.814, -6.666, 13.667], [-6.834, 2.11, 13.723], [-12.487, -4.274, 15.636], [-14.999, -1.596, 14.853], [-14.836, -8.732, 14.708], [-15.409, -4.766, 14.664], [-15.08, -11.758, 15.202], [-17.734, -8.826, 15.853], [-13.708, -3.544, 18.569], [-9.579, -4.504, 18.513], [-15.126, -6.727, 18.196], [-11.744, -7.119, 17.366], [-16.563, -9.979, 18.547], [-12.997, -10.33, 17.684], [-12.374, -5.6, 21.365], [-14.195, -1.92, 21.365], [-14.195, -8.543, 21.365], [-16.016, -4.864, 21.365], [-16.016, -11.487, 21.365], [-17.838, -7.808, 21.365], [-13.284, -3.76, 24.341], [-9.642, -4.496, 24.341], [-15.106, -6.704, 24.341], [-11.463, -7.44, 24.341], [-16.927, -9.647, 24.341], [-13.284, -10.383, 24.341]]}, "work_of_adhesion_is_capped": "The calculated work to part is larger than the metal's own work of cohesion, so the work of adhesion is the latter. The work to part is the interface's, and a margin of under about 0.1 J/m² doesn't settle which would break first.", "notes_on_the_results": {"warnings": ["The first layer's atoms have moved sideways against one another by 0.9 Å in rms, so that layer has turned or rearranged under the rest of the film, and the results are for that structure. In PET-MAD this placing takes 1.14 J/m² to part, against a median of 1.15 for all 16.", "The ceramic's top, from which the height is taken, is at its highest Al, and 0.38 Å above the bare face's. Of the atoms in its outer 1 Å, 3 of 3 Al have risen by 0.35 to 0.40 Å and 3 of 3 Be have sunk by 0.13 to 0.18 Å. The rest have kept their heights within 0.1 Å."]}, "run_times": ["search of a film's placings with PET-MAD (108 atoms): 91 s on 16 vCPUs (AMD EPYC).", "r²SCAN+rVV10 relaxation of a slab, 5 runs (24 to 108 atoms): 14 to 295 s each on 16 vCPUs (AMD EPYC, Intel Xeon).", "r²SCAN+rVV10 levels of a slab (108 atoms): 68 s on 16 vCPUs (Intel Xeon)."]}